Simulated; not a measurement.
{"formula": "Cu2CdSiSeS3", "space_group": "Cm", "property": "point defect", "of": {"defect": "Se vacancy"}, "method": {"name": "DD-RSH-CAM supercell at one k-point, with the atoms held where r²SCAN left them after a search in PBEsol, and corrected for its size", "program": "VASP 6.6.1, with our DFT code for the band gap and the permittivities, and pydefect 0.10.1 for the correction", "known_error": "Seven anion vacancies' levels were 0.2 eV from measured ones on average."}, "notes": ["Charges from +2 to −2 were calculated, in a supercell of 48 atoms whose images lie 10.1 Å apart. There, at one mean-value k-point, away from Γ, VASP relaxed 14 defect structures with PBEsol, and then, with r²SCAN, the best at each charge that the defect held. A relaxation stops, often at its first step in the second functional, once it is predicted to gain under 4 meV more in the first or 8 meV in the second, and that gain is counted. One that runs out of steps may have up to 50 meV left. The size correction (after Kumagai and Oba) uses a static permittivity of 9.2 to 10.3 by axis.", "Only the nearest neighbours are listed, so longer bonds may be left out.", "The remaining notes are on the crystal's structure and ground state.", "r²SCAN puts Cu's and Ag's filled d levels too high, so such a compound's gap is typically 0.6 to 1.1 eV too narrow, and can close."], "caution": "Some of these results are doubtful; see the notes after them.", "structure": {"cell": {"a": 7.823, "b": 7.805, "c": 6.473, "beta": 126.49}, "sites": [["Cu", "4b", 0, 0.2357, 0], ["Cd", "2a", 0.4908, 0, 0.4784], ["Si", "2a", 0.9813, 0, 0.4806], ["Se", "2a", 0.3443, 0, 0.7537], ["S", "2a", 0.8945, 0, 0.7394], ["S", "4b", 0.3595, 0.2823, 0.2265]], "relaxed_in": "r²SCAN", "starting_structure": "a calculated one from the Open Quantum Materials Database"}, "values": {"host_band_gap_eV": 2.66, "stable_charges": [2, 0, -1, -2], "transition_levels": [{"charges": "+2/0", "above_valence_band_eV": 0.75, "below_conduction_band_eV": 1.91}, {"charges": "0/-1", "above_valence_band_eV": 2.36, "below_conduction_band_eV": 0.3}, {"charges": "-1/-2", "above_valence_band_eV": 2.64, "below_conduction_band_eV": 0.02}]}, "ground_state": {"method": "r²SCAN", "program": "our DFT code", "energy_above_hull_meV_per_atom": 14, "magnetic_order": "none"}, "notes_on_the_results": {"notes": ["VASP then ran DD-RSH-CAM on five of the defect's structures and on the perfect cell, with the atoms held. Those are the states that were stable in r²SCAN or might become so, and the hybrid hasn't tested any other charge. The valence-band top is the perfect cell's highest level, moved by r²SCAN's step from its k-point to the true top, and the gap of 2.7 eV is DD-RSH-CAM's by our DFT code. DD-RSH-CAM's share of exact exchange falls from 100% at short range to 14% at long range, which is the inverse of the crystal's electronic permittivity, and is half way between at 0.4 Å. In our tests DD-RSH-CAM gives Cu₂O its measured gap, but makes those of CuCl, CuBr and CuI 0.5 to 0.8 eV too wide.", "As the Fermi level rises through the gap, the defect's charge goes from +2 to 0, then −1, then −2. (+2/0) lies 0.75 eV above the valence-band top and 1.91 eV below the conduction-band bottom. It takes more than one electron at once (negative U), and there the charge +1 lies 0.62 eV higher. (0/−1) lies 2.36 eV above the valence-band top and 0.30 eV below the conduction-band bottom. (−1/−2) lies 2.64 eV above the valence-band top and 0.02 eV below the conduction-band bottom.", "Counting from the valence-band top, the study from r²SCAN's energies, in HSE06's gap of 2.1 eV, has (+2/0) at 0.35 eV; (0/−1) at 1.86 eV. That puts (+2/0) 1.74 eV and (0/−1) 0.23 eV below HSE06's conduction-band bottom.", "At a charge of +2, its nearest Si (at first 2.28 Å away) moves about 0.65 Å outwards, its 2 nearest Cu (at first 2.44 Å away) move about 0.5 Å outwards, and its nearest Cd (at first 2.63 Å away) moves about 0.6 Å outwards. At a charge of 0, one Cd atom nearby moves 1.1 Å towards the site, and then has 1 Si at 2.68 Å, 3 S at 2.68 to 3.23 Å and 2 Cu at 3.36 Å. At a charge of −1, with one unpaired electron and 54% of the atoms' spin on one Cd and one Si, one Cd atom nearby moves 1.7 Å towards the site, and then has 1 Si at 2.72 Å, 2 Cu at 2.84 to 2.93 Å and 2 S at 3.24 Å. At a charge of −2, one Cd atom nearby moves 1.9 Å towards the site, and then has 2 Cu at 2.63 to 2.69 Å and 1 Si at 2.74 Å.", "That near the conduction-band bottom, and at so high a charge, (−1/−2) may not lie in the gap at all, given the error of the correction for the cell's size."]}, "run_times": {"this_property": ["Our DFT code, r²SCAN DFPT permittivity and Born charges with their ground state (8 atoms, 128 k-points, further k-points of its own for the field's response): 59 s on 16 vCPUs (AMD EPYC).", "Our DFT code, RPA@r²SCAN dielectric matrix at one q-point with its ground state (8 atoms, 4 k-points, 663 empty bands, 150 eV screening cutoff): 21 s on 16 vCPUs (AMD EPYC).", "Our DFT code, DD-RSH-CAM single point (8 atoms, 100 k-points): 72 s on 16 vCPUs (AMD EPYC).", "Our DFT code, DD-RSH-CAM's screened stand-in single point with band energies (8 atoms, 100 k-points, bands at 3 k-points): 1.7 min on 16 vCPUs (AMD EPYC).", "Our DFT code, r²SCAN single point (8 atoms, 60 k-points): 7 s on 4 vCPUs (AMD EPYC 9R45).", "Our DFT code, HSE06 single point with band energies (8 atoms, 100 k-points, bands at 3 k-points): 95 s on 16 vCPUs (AMD EPYC).", "Our DFT code, r²SCAN single point with band energies (8 atoms, 128 k-points, bands at 4 k-points): 14 s on 4 vCPUs (AMD EPYC).", "Our DFT code, r²SCAN DFPT Γ-point phonons, permittivity and Born charges with their ground state (8 atoms, 128 k-points, further k-points of its own for the field's response): 3.9 min on 16 vCPUs (Intel Xeon).", "pydefect, finite-size charge corrections, 18 runs: 2 to 4 s each on 4 vCPUs (AMD EPYC), summing to 58 s.", "Its runs, timed or not, include those on the perfect crystal, and the semilocal search for the defect's structures."]}}